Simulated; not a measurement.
{"formula": "Hf6Pd7Ga16", "space_group": "Fm-3m", "property": "electric field gradients and quadrupole couplings", "method": {"name": "r²SCAN", "program": "our DFT code", "known_error": "In our tests on 74 crystals, 83 quadrupole couplings of various elements lay typically 10% from the measured ones, and within 25% four times in five, though small ones can be far off."}, "notes": ["The gradients are for atoms at rest. Vzz is the tensor's principal value of largest size. A coupling is the size of eQVzz/h, for the isotope's tabulated quadrupole moment Q (Stone, IAEA, INDC(NDS)-0833, 2021). A site's number counts its element's sites in the structure's order.", "Spin–orbit coupling is left out, which can move the gradients at and beside Hf. In our tests it moved some heavy elements' by next to nothing, and Bi's in Bi₂Se₃ by over half."], "caution": "Some of these results are doubtful; see the notes after them.", "values": {"sites": {"Hf": {"Vzz_1e21_V_per_m2": 8.26, "asymmetry": 0.0, "isotope": "177Hf", "quadrupole_coupling_size_MHz": 673, "highest_NQR_line_MHz": 144}, "Pd1": {"Vzz_1e21_V_per_m2": 0.0}, "Pd2": {"Vzz_1e21_V_per_m2": -5.58, "asymmetry": 0.59, "isotope": "105Pd", "quadrupole_coupling_size_MHz": 89.1, "highest_NQR_line_MHz": 25.2}, "Ga1": {"Vzz_1e21_V_per_m2": 0.89, "asymmetry": 0.0, "Vzz_axis": "along ⟨111⟩ (towards a neighbouring Pd)", "isotope": "69Ga", "quadrupole_coupling_size_MHz": 3.67, "highest_NQR_line_MHz": 1.84}, "Ga2": {"Vzz_1e21_V_per_m2": 2.55, "asymmetry": 0.0, "Vzz_axis": "along ⟨111⟩", "isotope": "69Ga", "quadrupole_coupling_size_MHz": 10.5, "highest_NQR_line_MHz": 5.26}}}, "structure": {"cell": {"a": 12.35}, "sites": [["Hf", "24e", 0.3145, 0, 0], ["Pd", "4a", 0, 0, 0], ["Pd", "24d", 0, 0.25, 0.25], ["Ga", "32f", 0.1217, 0.1217, 0.1217], ["Ga", "32f", 0.3394, 0.3394, 0.3394]], "relaxed_in": "r²SCAN", "starting_structure": "a calculated one from the Materials Project"}, "ground_state": {"method": "r²SCAN", "program": "our DFT code", "energy_above_hull_meV_per_atom": 52, "magnetic_order": "none"}, "notes_on_the_results": {"notes": ["By Löwdin's projections, Ga1's p orbital along the axis of Vzz holds 0.69 electrons, and the two across it 0.75 each on average; Ga2's p orbital along the axis of Vzz holds 0.76 electrons, and the two across it 0.81 each on average. These counts move charge from anions to cations, so they compare only between sites with like neighbours, and to about 0.03 electron. In our tests an imbalance of under 0.2 electron followed the gradient poorly.", "The gradient at Pd2 is what is left of large parts that cancel. In our repeats of gradients over 0.3 × 10²¹ V/m² that passed our other checks, our DFT code's and VASP's sizes differed by over a quarter at 3 of 36 sites of Pd and 12 of 55 of Pt.", "At Hf and Pd2, a coarser mesh of k-points may change the gradient by up to a quarter, or by 0.04 × 10²¹ V/m² where it is small."]}, "run_times": {"this_property": ["Our DFT code, r²SCAN single point with electric field gradients (29 atoms, 6×6×6 k-mesh): 20 s on 16 vCPUs (AMD EPYC).", "Our DFT code, r²SCAN single point with electric field gradients (29 atoms, 5×5×5 k-mesh): 30 s on 4 vCPUs (AMD EPYC).", "Our DFT code, r²SCAN single point (29 atoms, 6×6×6 k-mesh): 39 s on 16 vCPUs (AMD EPYC).", "Together these used 18 vCPU-minutes."]}}